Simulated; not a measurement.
{"formula": "LaAu4Si2", "space_group": "Cmmm", "property": "electric field gradients and quadrupole couplings", "method": {"name": "r²SCAN", "program": "dft", "known_error": "These runs use's own PAW data, which differ from the ground state's."}, "notes": ["The gradients are for atoms at rest. Vzz is the tensor's principal value of largest size. A coupling is the size of eQVzz/h, for the isotope's tabulated quadrupole moment Q (Stone, IAEA, INDC(NDS)-0833, 2021). A site's number counts its element's sites in the structure's order.", "Spin–orbit coupling is left out, which can move the gradients at and beside Au. In our tests it moved some heavy elements' by next to nothing, and Bi's in Bi₂Se₃ by over half."], "caution": "Some of these results are doubtful; see the notes after them.", "values": {"sites": {"La": {"Vzz_1e21_V_per_m2": -3.52, "asymmetry": 0.54, "isotope": "139La", "quadrupole_coupling_size_MHz": 17.5, "highest_NQR_line_MHz": 3.64}, "Au1": {"Vzz_1e21_V_per_m2": 9.38, "asymmetry": 0.17, "Vzz_axis": "along a", "isotope": "197Au", "quadrupole_coupling_size_MHz": 124, "highest_NQR_line_MHz": 62.4}, "Au2": {"Vzz_1e21_V_per_m2": -7.39, "asymmetry": 0.95, "Vzz_axis": "along a", "isotope": "197Au", "quadrupole_coupling_size_MHz": 97.7, "highest_NQR_line_MHz": 55.7}, "Si": {"Vzz_1e21_V_per_m2": 1.59, "asymmetry": 0.12}}}, "structure": {"cell": {"a": 4.422, "b": 13.626, "c": 4.437}, "sites": [["La", "2a", 0, 0, 0], ["Au", "4i", 0, 0.3246, 0], ["Au", "4j", 0, 0.1753, 0.5], ["Si", "4j", 0, 0.4111, 0.5]], "relaxed_in": "r²SCAN", "starting_structure": "a calculated one from the Alexandria database"}, "ground_state": {"method": "r²SCAN", "program": "dft", "energy_above_hull_meV_per_atom": 0, "magnetic_order": "none"}, "notes_on_the_results": {"notes": ["By Löwdin's projections in the DFT code, Au1's d orbitals hold 9.65 electrons, and dxy + dx²−y² − (dxz + dyz)/2 − dz² is −0.08, with z along the axis of Vzz; Au2's d orbitals hold 9.64 electrons, and dxy + dx²−y² − (dxz + dyz)/2 − dz² is +0.06, with z along the axis of Vzz. These counts move charge from anions to cations, so they compare only between sites with like neighbours, and to about 0.03 electron. A positive imbalance makes Vzz more positive, but uneven p orbitals, which aren't counted, often outweigh it.", "The gradient at Au1 and Au2 is less sure than the known error says. Those of linear gold(I) were 11 to 38% too small, and those of square-planar gold(III) up to 1.9 mm/s off, most of all where the measured one is near zero.", "At La and Si, a coarser mesh of k-points may change the gradient by up to a quarter, or by 0.04 × 10²¹ V/m² where it is small.", "Where the asymmetry is near 1, Vzz's sign and axis say little."]}, "run_times": {"this_property": ["r²SCAN single point with electric field gradients (7 atoms, 3,300 k-points): 80 s on 4 vCPUs (Intel Xeon).", "r²SCAN single point with electric field gradients on a coarser k-mesh as a check (7 atoms, 1,350 k-points): 55 s on 4 vCPUs (Intel Xeon).", "r²SCAN single point (7 atoms, 672 k-points): 27 s on 4 vCPUs (AMD EPYC).", "Together these used 11 vCPU-minutes."]}}